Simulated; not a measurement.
{"formula": "SrTiO3", "space_group": "Pm-3m", "property": "Seebeck coefficient against doping and temperature", "of": {"carriers": "holes"}, "method": {"name": "Boltzmann equation at a constant relaxation time, on r²SCAN's bands with spin–orbit coupling", "program": "The DFT code and BoltzTraP2 26.3.1", "known_error": "In our only tests with gaps over 1 eV in r²SCAN, on three oxides and TiCoSb, whose gaps reach 2.2 eV, it fell short of all 14 measured coefficients, typically by a third."}, "notes": ["BoltzTraP2 interpolated the bands from 163 k-points that symmetry leaves distinct, and misses further points near the edges by about 1 meV.", "Each mass is that of one parabolic band with as many holes and the same conductivity or Seebeck coefficient.", "While one sign of carrier conducts, the coefficient depends on how the relaxation time changes with energy, and not on its length. The second set of values has scattering in proportion to the density of states, which in doped crystals missed measurements by more, nearly always falling short, and sometimes had the wrong sign.", "Doping only moves the Fermi level in the static crystal's bands, which is crude at 10²¹ per cm³. Phonon drag and polarons are left out, and whether the crystal can be so doped or so heated isn't calculated.", "The remaining notes are on the crystal's structure and ground state.", "The gap in r²SCAN is typically 20 to 30% too narrow, by our tests."], "caution": "Some of these results are doubtful; see the notes after them.", "structure": {"cell": {"a": 3.907}, "sites": [["Sr", "1a", 0, 0, 0], ["Ti", "1b", 0.5, 0.5, 0.5], ["O", "3c", 0, 0.5, 0.5]], "relaxed_in": "r²SCAN", "starting_structure": "a measured one from the Crystallography Open Database"}, "values": {"net_doping_per_cm3": [1e+18, 1e+19, 1e+20, 1e+21], "seebeck_coefficient_microvolt_per_K": {"300 K": [716, 518, 322, 146], "600 K": [802, 604, 406, 213], "900 K": [845, 647, 449, 252]}, "seebeck_coefficient_with_scattering_by_density_of_states_microvolt_per_K": {"300 K": [643, 446, 256, 108], "600 K": [761, 563, 367, 187], "900 K": [817, 619, 421, 230]}, "conductivity_over_relaxation_time_1e18_per_ohm_m_s": {"300 K": [0.015, 0.15, 1.5, 15], "600 K": [0.015, 0.15, 1.5, 15], "900 K": [0.015, 0.15, 1.5, 14]}, "fermi_level_below_the_valence_band_top_eV": {"300 K": [-0.14, -0.08, -0.02, 0.06], "600 K": [-0.35, -0.23, -0.11, 0.03], "900 K": [-0.57, -0.39, -0.21, -0.02]}, "conductivity_mass_in_electron_masses": {"300 K": [1.9, 1.9, 1.9, 1.9], "600 K": [1.9, 1.9, 1.9, 1.9], "900 K": [1.9, 1.9, 1.9, 1.9]}, "seebeck_mass_in_electron_masses": {"300 K": [5.6, 5.6, 5.7, 5.9], "600 K": [5.5, 5.5, 5.5, 5.4], "900 K": [5.1, 5.1, 5.1, 5.0]}, "highest_power_factor_over_relaxation_time_1e10_W_per_m_K2_s": {"300 K": 32, "600 K": 67, "900 K": 92}, "doping_at_that_power_factor_per_cm3": {"300 K": 1e+21, "600 K": 1e+21, "900 K": 1e+21}, "seebeck_coefficient_at_that_power_factor_microvolt_per_K": {"300 K": 146, "600 K": 213, "900 K": 252}, "gap_of_these_bands_eV": 2.24}, "ground_state": {"method": "r²SCAN", "program": "dft", "energy_above_hull_meV_per_atom": 0, "magnetic_order": "none"}, "notes_on_the_results": {"notes": ["The bands have a gap of 2.24 eV, against a gap of 2.26 eV without spin–orbit coupling.", "Within 0.3 eV of their top, the valence bands have maxima at R (one valley, shared by 2 bands) and at R (one valley, 0.02 eV lower). Valleys with a barrier of under 15 meV between them count as one.", "The highest power factor is sought among the dopings of 10¹⁷ to 10²¹ per cm³ that give the coefficient the carriers' own sign, and leave the Fermi level within 0.5 eV of the gap. At 300, 600 and 900 K it is still rising at one of those limits."]}, "run_times": {"this_property": ["r²SCAN+SOC single point with band energies, 3 runs (5 atoms, 128 k-points): from 11 s (bands at 39 k-points) to 36 s (bands at 124 k-points) on 4 vCPUs, summing to 63 s.", "BoltzTraP2, band interpolation and Boltzmann transport (5 atoms, 7 bands, 163 irreducible k-points): 9 s on 4 vCPUs (AMD EPYC).", "BoltzTraP2, band interpolation and search for valleys (5 atoms, 7 bands, 163 irreducible k-points): 6 s on 4 vCPUs (AMD EPYC).", "Together these used 5.2 vCPU-minutes."]}}